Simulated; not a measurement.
{"formula": "NaTl2PuCl6", "space_group": "P2_1/c", "property": "band gap", "method": {"name": "HSE06, without phonons or spin–orbit coupling", "program": "dft", "known_error": "We have no test on such magnets, and in our tests on four magnetic dioxides of actinides HSE06 missed the measured gap by 0.3 eV on average."}, "notes": ["Whether the gap is direct is judged in the zone of the magnetic cell, which is 4 times as large as the crystal's primitive cell and folds its bands.", "Spin–orbit coupling, which is left out, splits a partly filled f shell, and may change this gap markedly.", "The remaining notes are on the crystal's structure and ground state.", "A partly filled 5f shell has several states in r²SCAN, and a calculation can end in one that is up to 0.1 eV per atom above the lowest, with another gap and another ranking of the magnetic orders.", "r²SCAN puts the filled 5f levels of plutonium too high and the empty ones too low, so the real gap may be much wider than r²SCAN's, as it was by 1.5 to 2 eV in our tests of three dioxides.", "r²SCAN+rVV10 can choose the wrong magnetic order, or give one to a crystal that really has none."], "caution": "The crystal's structure or ground state is in some doubt; see the notes after the results.", "structure": {"cell": {"a": 7.118, "b": 7.7, "c": 12.577, "beta": 123.56}, "sites": [["Na", "2a", 0, 0, 0], ["Tl", "4e", 0.2215, 0.0787, 0.749], ["Pu", "2d", 0.5, 0, 0.5], ["Cl", "4e", 0.1418, 0.1886, 0.4555], ["Cl", "4e", 0.2705, 0.6955, 0.4534], ["Cl", "4e", 0.3484, 0.019, 0.2502]], "relaxed_in": "r²SCAN+rVV10", "starting_structure": "a calculated one from the Alexandria database"}, "values": {"band_gap_eV": 3.73, "gap_type": "indirect, but nearly direct", "least_direct_gap_eV": 3.74, "band_gap_with_spin_orbit_eV": null}, "ground_state": {"method": "r²SCAN+rVV10", "program": "dft", "energy_above_hull_meV_per_atom": 36, "band_gap_eV": 1.14, "band_gap_with_spin_orbit_eV": 0.91, "magnetic_order": "antiferromagnetic"}, "notes_on_the_results": {"notes": ["HSE06 with spin–orbit coupling isn't set up here for magnets. The change that the coupling makes in r²SCAN+rVV10 would leave a gap of 3.50 eV, but what it does to this partly filled shell there needn't hold in HSE06.", "The remaining notes are on the crystal's structure and ground state.", "The ground state's moments on plutonium are the spins alone, without the orbital moments that spin–orbit coupling brings. The real moments on plutonium, and their order, may be quite different, or they may vanish.", "The ground state's band edges weren't searched for again with spin–orbit coupling, so its gap with that may be too wide."]}, "run_times": {"this_property": ["HSE06 single point with band energies, 2 runs (80 atoms, 4 k-points, bands at 2 k-points, spin-polarised): 1.7 to 3.6 h each on 32 vCPUs.", "PBEsol+U single point, 2 runs (80 atoms, 2 k-points, spin-polarised): 74 s to 5.4 min each on 16 vCPUs (Intel Xeon).", "PBEsol+U search for the lowest filling of the orbitals (80 atoms, 2 k-points, spin-polarised, light settings): 15 min on 16 vCPUs (Intel Xeon).", "Together these used 177 vCPU-hours."]}}